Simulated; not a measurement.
{"formula": "Zr6Bi2P", "space_group": "P-62m", "property": "plasma frequency and Fermi velocity", "method": {"name": "r²SCAN", "program": "The DFT code and BoltzTraP2 26.3.1", "known_error": "In our tests on 28 metals, its plasma frequencies missed the measured ones by 13% in the median and were mostly too high, most of all in the magnets Fe and FeSn, at 1.7 and 2.6 times the measured."}, "notes": ["BoltzTraP2 interpolated the bands from 247 irreducible k-points. The sums over the Fermi surface are at 300 K, without spin–orbit coupling. The plasma frequency is Drude's, unscreened. All electrons are taken to have one mean free path λ, which isn't calculated. Correlations that make electrons heavier are left out."], "values": {"plasma_frequency_eV": 2.28, "rms_fermi_velocity_1e5_m_per_s": 2.54, "resistivity_times_mean_free_path_1e-16_ohm_m2": 25.9, "lowest_plasma_frequency_eV": 2.0, "highest_plasma_frequency_eV": 2.75, "resistivity_times_mean_free_path_along_best_axis_1e-16_ohm_m2": 16.9, "resistivity_times_mean_free_path_along_worst_axis_1e-16_ohm_m2": 35.3}, "structure": {"cell": {"a": 7.711, "c": 3.864}, "sites": [["Zr", "3f", 0.2376, 0, 0], ["Zr", "3g", 0.625, 0, 0.5], ["Bi", "2c", "1/3", "2/3", 0], ["P", "1b", 0, 0, 0.5]], "relaxed_in": "r²SCAN", "starting_structure": "a calculated one from the Open Quantum Materials Database"}, "ground_state": {"method": "r²SCAN", "program": "dft", "energy_above_hull_meV_per_atom": 0, "magnetic_order": "none"}, "notes_on_the_results": {"notes": ["The plasma frequency is 2.00 eV in the ab plane and 2.75 along c, with a root mean square of 2.28. On their own k-mesh, these sums have 0.68 states per eV and atom at the Fermi level.", "The resistivity times λ is 35.3 × 10⁻¹⁶ Ω m² in the ab plane and 16.9 along c, with a harmonic mean of 25.9."]}, "run_times": {"this_property": ["r²SCAN single point with band energies, 2 runs (9 atoms, 250 k-points): 21 s (bands at 49 k-points) and 33 s (bands at 108 k-points) on 4 vCPUs (AMD EPYC).", "r²SCAN single point with band energies, 3 runs (9 atoms, 250 k-points): from 20 s (bands at 247 k-points) to 32 s (bands at 320 k-points) on 16 vCPUs (AMD EPYC), summing to 75 s.", "BoltzTraP2, band interpolation and Boltzmann transport, 3 runs (9 atoms, 7 bands): from 4 s (49 irreducible k-points) to 5 s (247 irreducible k-points) on 4 vCPUs (AMD EPYC), summing to 13 s.", "Together these used 24 vCPU-minutes."]}}